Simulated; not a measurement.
{"formula": "SrPt4Sn", "space_group": "F-43m", "property": "Bader charges", "method": {"name": "r²SCAN, with Bader's analysis of the density", "program": "our DFT code", "known_error": "In our tests on over 100 crystals, our DFT code's and VASP's mean charges of an element differed by 0.01 e in the median, and by about 0.3 e at most, in perchlorates, where our DFT code's match a calculation with all the electrons."}, "notes": ["A Bader charge is not an oxidation state: in a salt it's usually smaller, and in an alloy it also counts how the atoms share the space.", "Our own script averages the atoms' charges, and gives any maximum of the density on a bond between two like atoms of a non-metal or metalloid to those atoms.", "Electrons between the atoms, as in an electride, count as an atom's unless the density has a maximum there.", "The values leave out spin–orbit coupling."], "values": {"mean_charges_e": {"Sr": 1.38, "Pt": -0.53, "Sn": 0.73}, "mean_basin_volumes_Å3": {"Sr": 15.6, "Pt": 19.6, "Sn": 20.1}}, "structure": {"cell": {"a": 7.7}, "sites": [["Sr", "4a", 0, 0, 0], ["Pt", "16e", 0.6245, 0.6245, 0.6245], ["Sn", "4c", 0.25, 0.25, 0.25]], "relaxed_in": "r²SCAN", "starting_structure": "a calculated one from the Alexandria database"}, "ground_state": {"method": "r²SCAN", "program": "our DFT code", "energy_above_hull_meV_per_atom": 132, "magnetic_order": "none"}, "run_times": {"this_property": ["Our DFT code, r²SCAN single point with Bader charges (6 atoms, 9×9×9 k-mesh): 11 s on 4 vCPUs (AMD EPYC)."]}}